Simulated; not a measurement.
{"formula": "Mn2FeAl", "space_group": "P4mm", "property": "electric field gradients and quadrupole couplings", "method": {"name": "r²SCAN", "program": "dft", "known_error": "In our tests on 74 crystals, none a known magnet or with a U, 83 quadrupole couplings lay typically 10% from the measured ones, but small ones can be far off, and in four salts with nearly degenerate d orbitals Fe's Mössbauer splittings were mostly 1.6 to 3 times too large."}, "notes": ["The gradients are for atoms at rest. Vzz is the tensor's principal value of largest size. A coupling is the size of eQVzz/h, for the isotope's tabulated quadrupole moment Q (Stone, IAEA, INDC(NDS)-0833, 2021). A site's number counts its element's sites in the structure's order.", "The gradients are those of the magnetic state, whose order, uneven filling of the orbitals or slight distortion can give a site a gradient or an asymmetry that the structure's symmetry forbids. Where it makes a site's atoms differ, the largest is given. An NQR line leaves out the hyperfine field of that order, which would split it.", "The remaining notes are on the crystal's structure and ground state.", "r²SCAN puts the magnetic metals Cr, Fe and Co too low in energy beside many of their compounds, so one that has been made can seem unstable, most of all where that element is among its competing phases.", "r²SCAN can give a metal moments that are too large, or that the real one lacks, and can choose the wrong order.", "r²SCAN's large moments on Mn made several metals' volumes over 5% too large in our tests."], "caution": "Some of these results are doubtful; see the notes after them.", "values": {"sites": {"Mn1": {"Vzz_1e21_V_per_m2": 3.95, "asymmetry": 0.0, "isotope": "55Mn", "quadrupole_coupling_size_MHz": 31.5, "highest_NQR_line_MHz": 9.44}, "Mn2": {"Vzz_1e21_V_per_m2": -1.63, "asymmetry": 0.0, "isotope": "55Mn", "quadrupole_coupling_size_MHz": 13.0, "highest_NQR_line_MHz": 3.9}, "Fe": {"Vzz_1e21_V_per_m2": 0.89, "asymmetry": 0.0}, "Al": {"Vzz_1e21_V_per_m2": -0.41, "asymmetry": 0.0, "Vzz_axis": "along c", "isotope": "27Al", "quadrupole_coupling_size_MHz": 1.45, "highest_NQR_line_MHz": 0.434}}}, "structure": {"cell": {"a": 2.711, "c": 7.301}, "sites": [["Mn", "1a", 0, 0, 0], ["Mn", "1b", 0.5, 0.5, 0.2546], ["Fe", "1a", 0, 0, 0.5091], ["Al", "1b", 0.5, 0.5, 0.7524]], "relaxed_in": "r²SCAN", "starting_structure": "a calculated one from the Alexandria database"}, "ground_state": {"method": "r²SCAN", "program": "dft", "energy_above_hull_meV_per_atom": 76, "magnetic_order": "ferrimagnetic"}, "notes_on_the_results": {"notes": ["By Löwdin's projections, Al's p orbital along the axis of Vzz holds 1.02 electrons, and the two across it 0.84 each on average. These counts move charge from anions to cations, so they compare only between sites with like neighbours, and to about 0.03 electron. In our tests an imbalance of under 0.2 electron followed the gradient poorly.", "At Mn1, Mn2 and Fe, a coarser mesh of k-points may change the gradient by up to a quarter, or by 0.04 × 10²¹ V/m² where it is small.", "The remaining notes are on the crystal's structure and ground state.", "Another structure of this formula, one built by analogy with a form of Co₂FeAl, in space group Fm-3m, lies 18 meV per atom below the crystal."]}, "run_times": {"this_property": ["r²SCAN single point with electric field gradients, 2 runs (4 atoms, spin-polarised): 39 s (7,056 k-points) and 90 s (18,502 k-points) on 16 vCPUs (AMD EPYC).", "r²SCAN single point (4 atoms, 3,888 k-points, spin-polarised): 1.7 min on 4 vCPUs (AMD EPYC).", "Together these used 41 vCPU-minutes."]}}